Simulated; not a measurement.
{"formula": "Pd2IrTe4", "space_group": "C2/m", "property": "plasma frequency and Fermi velocity", "method": {"name": "r²SCAN", "program": "The DFT code and BoltzTraP2 26.3.1", "known_error": "In our tests on 28 metals, its plasma frequencies missed the measured ones by 13% in the median and were mostly too high, most of all in the magnets Fe and FeSn, at 1.7 and 2.6 times the measured."}, "notes": ["BoltzTraP2 interpolated the bands from 2684 irreducible k-points. The sums over the Fermi surface are at 300 K, without spin–orbit coupling. The plasma frequency is Drude's, unscreened. All electrons are taken to have one mean free path λ, which isn't calculated. Correlations that make electrons heavier are left out."], "values": {"plasma_frequency_eV": 3.7, "rms_fermi_velocity_1e5_m_per_s": 5.02, "resistivity_times_mean_free_path_1e-16_ohm_m2": 19.2, "lowest_plasma_frequency_eV": 3.24, "highest_plasma_frequency_eV": 4.0, "resistivity_times_mean_free_path_along_best_axis_1e-16_ohm_m2": 16.1, "resistivity_times_mean_free_path_along_worst_axis_1e-16_ohm_m2": 27.2}, "structure": {"cell": {"a": 12.983, "b": 4.121, "c": 6.893, "beta": 119.02}, "sites": [["Pd", "4i", 0.2685, 0, 0.2959], ["Ir", "2a", 0, 0, 0], ["Te", "4i", 0.1093, 0, 0.4471], ["Te", "4i", 0.3689, 0, 0.0183]], "relaxed_in": "r²SCAN", "starting_structure": "a calculated one from the Alexandria database"}, "ground_state": {"method": "r²SCAN", "program": "dft", "energy_above_hull_meV_per_atom": 91, "magnetic_order": "none"}, "notes_on_the_results": {"notes": ["The plasma frequency is 4.00 eV at 19° from a, 3.83 along b and 3.24 at 19° from the normal to the ab plane, with a root mean square of 3.70. On their own k-mesh, these sums have 0.48 states per eV and atom at the Fermi level.", "The resistivity times λ is 16.1 × 10⁻¹⁶ Ω m² at 15° from a, 17.5 along b and 27.2 at 15° from the normal to the ab plane, with a harmonic mean of 19.2."]}, "run_times": {"this_property": ["r²SCAN single point with band energies, 8 runs (7 atoms, 288 k-points): from 9 s (bands at 137 k-points) to 24 s (bands at 1,342 k-points) on 16 vCPUs (AMD EPYC), summing to 2.2 min.", "BoltzTraP2, band interpolation and Boltzmann transport, 4 runs (7 atoms, 6 bands): from 9 s (352 irreducible k-points) to 46 s (2,684 irreducible k-points) on 4 vCPUs, summing to 79 s.", "Together these used 41 vCPU-minutes."]}}